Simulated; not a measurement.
{"formula": "C5H5N2NaO4", "space_group": "P-1", "property": "orbital make-up of the electronic states", "method": {"name": "r²SCAN+rVV10, with Löwdin's projections of the states", "program": "our DFT code", "known_error": "In our tests on 61 crystals, our DFT code and VASP agreed within 0.05 eV on a centre and 1 point on a share nine times in ten, but another choice of orbitals often changes a share by 10 to 60% of itself, and typically moves a centre by 0.1 eV, or by 0.3 for an early metal's d and 0.7 for a metal's p."}, "notes": ["Our DFT code projects the states on free atoms' orbitals, made orthogonal by Löwdin's method, and our own script averages over energy, so counts and shares are approximate.", "A shell's centre is the mean energy of the middle 80% of its filled states, over all its element's atoms, and its marks are the means around their 10% and 90% points. Its count includes its share of the bonds, so a formally empty shell has one too.", "Energies are from the valence-band top, and states are counted down to −12 eV. A shell may have gaps between its marks, so its centre is a mean and needn't be a level. Weight in a distant band can pull a mark far out, and the centre too.", "The shares of the highest filled and the lowest empty state are means over any states that are degenerate with them. Those within 0.3 eV can differ, since a flatter band nearby can outweigh that state.", "The rest of the states lies in shells that aren't named, such as most elements' outer s, or in no orbital, as between the atoms. Most metals' empty p shells aren't projected on, so their neighbours' counts and shares take in part of that weight.", "The remaining notes are on the crystal's structure and ground state.", "The gap in r²SCAN+rVV10 is typically 20 to 30% too narrow, by our tests."], "caution": "Some of these results are doubtful; see the notes after them.", "values": {"filled_shells": {"C 2p": {"electrons_per_atom": 2.5, "centre_eV": -5.39, "lower_mark_eV": -10.1, "upper_mark_eV": -1.4}, "O 2p": {"electrons_per_atom": 4.6, "centre_eV": -4.08, "lower_mark_eV": -8.3, "upper_mark_eV": -1.4}, "N 2p": {"electrons_per_atom": 2.7, "centre_eV": -5.32, "lower_mark_eV": -8.7, "upper_mark_eV": -2.5}, "H 1s": {"electrons_per_atom": 0.6, "centre_eV": -6.57, "lower_mark_eV": -9.7, "upper_mark_eV": -2.9}}, "shares_within_0.3_eV_of_the_valence_band_top_percent": {"C 2p": 59, "O 2p": 28, "N 2p": 12, "the rest": 1}, "shares_within_0.3_eV_of_the_conduction_band_bottom_percent": {"O 2p": 38, "C 2p": 38, "N 2p": 20, "the rest": 3}, "shares_of_the_highest_filled_state_percent": {"C 2p": 61, "O 2p": 27, "N 2p": 11, "the rest": 1}, "shares_of_the_lowest_empty_state_percent": {"C 2p": 42, "O 2p": 37, "N 2p": 18, "the rest": 3}}, "structure": {"cell": {"a": 3.508, "b": 10.077, "c": 10.629, "alpha": 108.53, "beta": 99.58, "gamma": 94.17}, "sites": [["Na", "2i", 0.2467, 0.1107, 0.4249], ["C", "2i", 0.3902, 0.2204, 0.163], ["C", "2i", 0.4081, 0.1719, 0.8702], ["C", "2i", 0.4338, 0.7071, 0.0247], ["C", "2i", 0.4417, 0.6819, 0.8878], ["C", "2i", 0.4395, 0.1669, 0.7379], ["O", "2i", 0.0896, 0.4627, 0.8227], ["O", "2i", 0.1829, 0.719, 0.513], ["O", "2i", 0.2752, 0.5356, 0.6678], ["O", "2i", 0.306, 0.0643, 0.6321], ["N", "2i", 0.2532, 0.1399, 0.2055], ["N", "2i", 0.2606, 0.5548, 0.7899], ["H", "2i", 0.0461, 0.6417, 0.4327], ["H", "2i", 0.2403, 0.6709, 0.5789], ["H", "2i", 0.2589, 0.0812, 0.8843], ["H", "2i", 0.2863, 0.6208, 0.0464], ["H", "2i", 0.4054, 0.738, 0.2703]], "relaxed_in": "r²SCAN+rVV10", "starting_structure": "a measured one from the Crystallography Open Database"}, "ground_state": {"method": "r²SCAN+rVV10", "program": "our DFT code", "energy_above_hull_meV_per_atom": 417, "magnetic_order": "none"}, "notes_on_the_results": {"notes": ["What a shell has below the lowest energy that is counted, as in the 2s bands of N, O and F, is left out, so its count can be short. That limit may run through a band here, so the marks and centres of C 2p may depend on it."]}, "run_times": {"this_property": ["Our DFT code, r²SCAN+rVV10 single point with density of states (34 atoms, 63 k-points, 576-point k-mesh for the density of states): 80 s on 16 vCPUs (AMD EPYC)."]}}